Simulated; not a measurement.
{"formula": "ErYO2(OH)2", "space_group": "Pm", "property": "effective masses", "method": {"name": "r²SCAN without spin–orbit coupling or phonons, as the bare bands' conductivity masses, averaged over each edge's carriers at 300 K", "program": "Our DFT code and BoltzTraP2 26.3.1", "known_error": "We have no test with 4f electrons in the core, and in our tests against HSE06 with spin–orbit coupling, r²SCAN's mean masses were 8% off for the electrons of 12 semiconductors and 13% off for the holes of nine, which were mostly too light."}, "notes": ["A carrier's mass is the harmonic mean over directions.", "The distance to the next band is the least at one k-point, among the states within 0.1 eV of the edge.", "Real 4f levels, which are left out, can lie within the gap, and then take the place of a band edge.", "Coordinates of k are in the reciprocal axes of the conventional cell.", "The remaining notes are on the crystal's structure and ground state.", "Er is calculated as trivalent, with its 4f electrons held in the core, so their moment and levels are left out. Its PAW file is pslibrary's, regenerated with an added f projector that was set by agreement with VASP.", "The gap in r²SCAN is usually too narrow, but the 4f levels that are left out, above all Pr's and Tb's, can really lie inside a wide gap, and make the real one narrower still."], "values": {"electron_mass_mₑ": 0.49, "electron_masses_by_direction_mₑ": {"along b": 0.41, "at 8° from the normal to the bc plane": 0.51, "at 8° from c": 0.59}, "electron_density_of_states_mass_mₑ": 0.49, "effective_density_of_conduction_states_at_300_K_per_cm3": 8.5e+18, "conduction_bottom_at": "Γ", "distance_to_the_next_conduction_band_eV": 0.48, "hole_mass_mₑ": 1.6, "hole_masses_by_direction_mₑ": {"along a": 0.9, "along b": 1.4, "normal to the ab plane": 17}, "hole_density_of_states_mass_mₑ": 2.4, "effective_density_of_valence_states_at_300_K_per_cm3": 9.4e+19, "valence_top_at": "zone-boundary point k = (0, 0, 0.5)", "distance_to_the_next_valence_band_eV": 0.37}, "structure": {"cell": {"a": 4.28, "b": 3.608, "c": 5.923, "beta": 109.04}, "sites": [["Er", "1a", 0, 0, 0], ["Y", "1b", 0.3354, 0.5, 0.6222], ["O", "1a", 0.4149, 0, 0.3697], ["O", "1a", 0.4355, 0, 0.8658], ["O", "1b", 0.9028, 0.5, 0.763], ["O", "1b", 0.9151, 0.5, 0.246], ["H", "1a", 0.6443, 0, 0.3813], ["H", "1b", 0.6824, 0.5, 0.2241]], "relaxed_in": "r²SCAN", "starting_structure": "a calculated one from the Open Quantum Materials Database"}, "ground_state": {"method": "r²SCAN", "program": "our DFT code", "energy_above_hull_meV_per_atom": 1, "magnetic_order_without_4f_moments": "none"}, "run_times": {"this_property": ["Our DFT code, r²SCAN single point with band energies, 5 runs (8 atoms, 96 k-points): from 19 s (bands at 162 k-points) to 27 s (bands at 320 k-points) on 4 vCPUs (Intel Xeon), summing to 1.9 min.", "BoltzTraP2, band interpolation and Boltzmann transport (8 atoms, 3 bands, 682 irreducible k-points): 11 s on 4 vCPUs (AMD EPYC).", "Together these used 8.1 vCPU-minutes."]}}